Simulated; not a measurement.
{"formula": "BiTeO4", "space_group": "C2", "property": "point defect", "of": {"defect": "S on O's site", "site": ["O", "4c", 0.0989, 0.3019, 0.3584]}, "method": {"name": "HSE06 supercell at one k-point, with the atoms held where r²SCAN left them after a search in PBEsol, and corrected for its size", "program": "VASP 6.6.1, with our DFT code for the band gap and the permittivities, and pydefect 0.10.1 for the correction", "known_error": "This sort of defect wasn't checked systematically, but donors' levels deeper than 0.1 eV were 0.3 eV from measured ones on average, and anion vacancies' 0.5 eV."}, "notes": ["An electron that might trap itself beside it wasn't sought. Only the nearest neighbours are listed, so longer bonds may be left out.", "In such a compound of Bi, HSE06's gap may be too wide as well as too narrow, and the levels' depths err with it.", "The remaining notes are on the crystal's structure and ground state.", "With spin–orbit coupling a gap in r²SCAN is usually too narrow, so it needn't be nearer the real one than the gap without."], "caution": "Some of these results are doubtful; see the notes after them.", "structure": {"cell": {"a": 12.788, "b": 5.608, "c": 10.306, "beta": 114.56}, "sites": [["Bi", "2a", 0, 0, 0], ["Bi", "2b", 0, 0.0673, 0.5], ["Bi", "4c", 0.2251, 0.5085, 0.0986], ["Te", "4c", -0.0006, 0.552, 0.2493], ["Te", "4c", 0.2328, 0.6301, 0.6354], ["O", "4c", 0.0685, 0.767, 0.4058], ["O", "4c", 0.0784, 0.331, 0.9065], ["O", "4c", 0.1003, 0.6675, 0.1662], ["O", "4c", 0.0989, 0.3019, 0.3584], ["O", "4c", 0.1033, 0.7924, 0.874], ["O", "4c", 0.111, 0.4527, 0.6699], ["O", "4c", 0.1833, 0.9416, 0.6541], ["O", "4c", 0.1849, 0.148, 0.1585]], "relaxed_in": "r²SCAN", "starting_structure": "a calculated one from the Alexandria database"}, "values": {"host_band_gap_eV": 3.74, "stable_charges": null, "transition_levels": [{"charges": "+4/0", "above_valence_band_eV": 1.7, "below_conduction_band_eV": 2.05}, {"charges": "0/-2", "above_valence_band_eV": null, "below_conduction_band_eV": null}]}, "ground_state": {"method": "r²SCAN", "program": "our DFT code", "energy_above_hull_meV_per_atom": 0, "magnetic_order": "none"}, "notes_on_the_results": {"notes": ["Charges from +4 to −2 were calculated, in a supercell of 72 atoms whose images lie 10.3 Å apart. There, at one mean-value k-point, away from Γ, VASP relaxed 28 defect structures with PBEsol, and then, with r²SCAN, the best at each charge that the defect held. A relaxation stops, often at its first step in the second functional, once it is predicted to gain under 4 meV more in the first or 8 meV in the second, and that gain is counted. One that runs out of steps may have up to 50 meV left. The size correction (after Kumagai and Oba) uses a static permittivity of 24 to 67 by axis. Of three sites it is on the one that is lowest at a charge of 0, by 0.28 and 0.46 eV in PBEsol. Its other charges were started only there, and on another site its levels may differ. Of the eight sites that O has, only three were calculated.", "VASP then ran HSE06 on eight of the defect's structures and on the perfect cell, with the atoms held. Those are the states that were stable in r²SCAN or might become so, and the hybrid hasn't tested any other charge. The valence-band top is the perfect cell's highest level, moved by r²SCAN's step from its k-point to the true top, and the gap of 3.7 eV is HSE06's by our DFT code. These values leave out spin–orbit coupling, which narrows the ground state's gap by 0.18 eV.", "The study in r²SCAN has these doubts. At a charge of −2 the last two electrons are bound hardly more deeply, if at all, than a pair that the perfect crystal holds by itself. So they may well be the host's, and that charge isn't counted. Whether a charge more negative than 0 is stable isn't known, since that turns on an energy that this method can't give. The hybrid ran only on its structures, so a level beside a charge of −2 isn't settled here either.", "As the Fermi level rises through the gap, the defect's charge seems to go from +4 to 0, then −2. (+4/0) lies 1.70 eV above the valence-band top and 2.05 eV below the conduction-band bottom. It takes more than one electron at once (negative U), and there the charge +3 lies 0.89 eV higher, +2 lies 2.09 eV higher and +1 lies 0.89 eV higher. (0/−2) isn't settled, and came out 2.60 eV above the valence-band top and 1.14 eV below the conduction-band bottom. It takes more than one electron at once (negative U), and there the charge −1 lies 0.68 eV higher.", "At a charge of 0, it has 2 Te at 2.35 to 2.54 Å and 1 Bi at 2.72 Å, where O had 2 Te at 1.91 to 2.33 Å and 1 Bi at 2.64 Å, and lies 0.3 Å off the site. At a charge of −2, it has 2 Te at 2.35 to 2.62 Å and 1 Bi at 2.74 Å, where O had 2 Te at 1.91 to 2.33 Å and 1 Bi at 2.64 Å, and lies 0.4 Å off the site. At a charge of +4, it has 3 O at 1.51 to 1.64 Å, where O had 1 Te at 1.91 Å (of which 1 Te is now 2.87 Å away), and lies 1.9 Å off the site, and one O atom has moved 1.3 Å off its site.", "At a charge of +4, HSE06 leaves a force of 1.1 eV/Å, net of any in the perfect cell, on an atom, so that state might gain up to some tenths of an eV by relaxing.", "Another form of this crystal is 4 meV per atom lower, so this one may be unstable to a distortion that this supercell can't hold.", "The remaining notes are on the crystal's structure and ground state.", "Without spin–orbit coupling, a wide gap in r²SCAN of an oxide of Bi is typically within about 10% of the measured edge of absorption."]}, "run_times": {"this_property": ["Our DFT code, r²SCAN single point (24 atoms, 30 k-points): 22 s on 4 vCPUs (AMD EPYC).", "Our DFT code, HSE06 single point with band energies (24 atoms, 30 k-points, bands at 4 k-points): 3.7 min on 16 vCPUs (AMD EPYC).", "Our DFT code, r²SCAN single point with band energies (24 atoms, 60 k-points, bands at 4 k-points): 12 s on 16 vCPUs (AMD EPYC).", "Our DFT code, r²SCAN DFPT Γ-point phonons, permittivity and Born charges with their ground state (24 atoms, 30 k-points, further k-points of its own for the field's response): 97 s on 16 vCPUs (AMD EPYC).", "pydefect, finite-size charge corrections, 52 runs: 2 to 13 s each on 4 vCPUs, summing to 3.5 min.", "Its runs, timed or not, include those on the perfect crystal, and the semilocal search for the defect's structures."]}}